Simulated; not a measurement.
{"formula": "LaScO3", "space_group": "Pnma", "property": "the gap and the moments in a hybrid functional", "method": {"name": "a hybrid functional, starting from the crystal as relaxed in r²SCAN", "program": "dft", "settings": {"hybrid": "PBE0"}, "run_in": "PBE0", "as_run": ["The DFT code calculated the crystal as relaxed in r²SCAN, with no atom moved, in PBE0, which has 25% exact exchange at every range, with the rest of exchange and correlation from PBE."], "in_general": "Bands and any moments are made self-consistent in the hybrid from the ground state's magnetic order, with atoms held and without spin–orbit coupling. The less a crystal screens, the more exact exchange it needs. In our tests against 125 nonmagnetic solids' measured gaps, HSE06 was mostly nearer where PBE0 gave under 5 eV, which averaged 0.5 too wide. PBE0 was nearer above. Beyond 6.5 eV both fell short. The DFT code gives the levels and the moments, and our own scripts find the band edges among them."}, "notes": ["The DFT code calculated the crystal as relaxed in r²SCAN, with no atom moved, in PBE0, which has 25% exact exchange at every range, with the rest of exchange and correlation from PBE."], "values": {"band_gap_by_PBE0_in_eV": 6.61}, "structure": {"cell": {"a": 5.796, "b": 8.097, "c": 5.678}, "sites": [["La", "4c", 0.0438, 0.25, 0.4891], ["Sc", "4a", 0, 0, 0], ["O", "4c", 0.4679, 0.25, 0.598], ["O", "8d", 0.2042, 0.5522, 0.7043]], "relaxed_in": "r²SCAN", "starting_structure": "a measured one from the Crystallography Open Database"}, "notes_on_the_results": {"notes": ["Band gap (PBE0): 6.61 eV, direct, at Γ. r²SCAN's own gap is 4.50 eV, and direct."]}, "run_times": {"this_calculation": ["PBE0 single point with band energies (20 atoms, 24 k-points, bands at 6 k-points): 67 s on 16 vCPUs (Intel Xeon)."]}}